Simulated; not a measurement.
{"formula": "Mn(SO4)F", "space_group": "P-1", "property": "band gap and magnetic moments under pressure", "method": {"name": "r²SCAN+U (U = 1.7 eV on Mn), from cells of slightly less and more volume with the shape and atoms relaxed, at 0 K", "program": "dft", "known_error": "In our tests of r²SCAN on nine mostly stiff crystals without moments, the gap's dE/d ln V was on average 1.0 eV from the measured one and its dE/dP 7 meV per GPa, though a soft crystal's error per GPa can be many times that, and those tests say nothing of a magnet's slopes."}, "notes": ["The remaining notes are on the crystal's structure and ground state.", "In our tests on oxides, the gap in r²SCAN with a U missed measured ones by 0.5 eV on average, and was about as often too wide as too narrow.", "r²SCAN+U can choose the wrong magnetic order, or give one to a crystal that really has none."], "caution": "Some of these results are doubtful; see the notes after them.", "values": {"gap_slope_with_pressure_meV_per_GPa": -8.5, "gap_slope_with_log_volume_eV": 0.41, "least_direct_gap_slope_with_log_volume_eV": -0.44, "log_moment_slope_with_log_volume": 0.1, "hydrostatic_bulk_modulus_GPa": 48.0}, "structure": {"cell": {"a": 5.035, "b": 5.305, "c": 7.36, "alpha": 110.17, "beta": 109.55, "gamma": 92.02}, "sites": [["Mn", "1a", 0, 0, 0], ["Mn", "1h", 0.5, 0.5, 0.5], ["S", "2i", 0.1357, 0.4305, 0.7559], ["O", "2i", 0.1595, 0.2888, 0.8954], ["O", "2i", 0.1511, 0.6536, 0.4141], ["O", "2i", 0.2023, 0.73, 0.8685], ["O", "2i", 0.354, 0.3525, 0.6594], ["F", "2i", 0.3161, 0.1382, 0.2426]], "relaxed_in": "r²SCAN+U (U = 1.7 eV on Mn)", "starting_structure": "a guess, made by putting other elements into another crystal's structure, and relaxing or resizing it with learned potentials"}, "ground_state": {"method": "r²SCAN+U", "program": "dft", "energy_above_hull_meV_per_atom": 0, "band_gap_eV": 1.37, "magnetic_order": "ferromagnetic"}, "notes_on_the_results": {"notes": ["With 2% less and more volume (steps of 0.02 in ln V), and the shape and atoms relaxed, in the same magnetic order, the pressure changes by +1.00 and −0.92 GPa, which is a bulk modulus of 48.0 GPa. Each 1% of volume changes a by 0.25%, b by 0.48% and c by 0.26%, and the angles too.", "The r²SCAN+U gap changes by −9 meV when squeezed and by +7 meV when stretched, so dE/d ln V is 0.41 eV and dE/dP is −8.5 meV per GPa.", "The least direct gap changes by +7 meV when squeezed and by −10 meV when stretched, so its dE/d ln V is −0.44 eV and its dE/dP is 9.2 meV per GPa.", "The integral of the spin density's size, which is 0.60 μB per atom, changes by −0.20% when squeezed and by +0.22% when stretched, so d ln m/d ln V is 0.10. The net moment doesn't change.", "A slope of under 1 eV in the volume is within the method's error, so even its sign is unsure.", "The remaining notes are on the crystal's structure and ground state.", "The crystal's relaxation moved far from the starting structure."]}, "run_times": {"this_property": ["r²SCAN+U relaxation in a fixed cell, 9 runs (14 atoms, 240 k-points, spin-polarised): from 21 s (1 step) to 67 s (7 steps) on 16 vCPUs (AMD EPYC), summing to 7.8 min.", "r²SCAN+U single point with band energies, 3 runs (14 atoms, 240 k-points, bands at 111 k-points, spin-polarised): 20 to 26 s each on 16 vCPUs (AMD EPYC), summing to 67 s.", "Together these used 2.4 vCPU-hours."]}}